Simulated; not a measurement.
{"formula": "Rb6HCl2F3", "space_group": "C2/m", "property": "relaxed structure and formation energy", "method": {"name": "r²SCAN+rVV10", "program": "dft"}, "notes": ["A learned potential took the relaxation's first steps, and DFT finished it. No distortion of lower symmetry was looked for, except any that an order of spins or orbitals brings, so the crystal may be unstable against one.", "The hull is built from a list of measured and predicted phases of these elements, in the same method. Most of those were relaxed by a learned potential and then loosely by DFT, which in a few left the potential's cell as it was.", "A label such as Rb1 counts that element's sites, in the structure's order.", "The formation energy is relative to bcc Rb, H₂ molecules, Cl₂ molecules and F₂ molecules.", "Our list of phases has no other structure of this formula, so none was compared.", "The gap in r²SCAN+rVV10 is typically 20 to 30% too narrow, by our tests."], "structure": {"cell": {"a": 18.465, "b": 4.204, "c": 8.49, "beta": 103.86}, "sites": [["Rb", "4i", 0.1557, 0, 0.6085], ["Rb", "4i", 0.1708, 0, 0.0576], ["Rb", "4i", 0.4917, 0, 0.2545], ["H", "2a", 0, 0, 0], ["Cl", "4i", 0.3326, 0, 0.6656], ["F", "2c", 0, 0, 0.5], ["F", "4i", 0.3336, 0, 0.1627]], "relaxed_in": "r²SCAN+rVV10", "before_relaxation": {"source": "a calculated one from the Alexandria database", "space_group": "C2/m", "cell": {"a": 18.942, "b": 4.303, "c": 8.713, "beta": 103.99}, "sites": [["Rb", "4i", 0.1564, 0, 0.604], ["Rb", "4i", 0.1689, 0, 0.059], ["Rb", "4i", 0.4932, 0, 0.2511], ["H", "2a", 0, 0, 0], ["Cl", "4i", 0.3327, 0, 0.6677], ["F", "2c", 0, 0, 0.5], ["F", "4i", 0.3357, 0, 0.1632]]}}, "values": {"formation_energy_eV_per_atom": -2.232, "energy_above_hull_meV_per_atom": 33, "cohesive_energy_eV_per_atom": 3.28, "band_gap_eV": 4.01, "gap_is_direct": false, "least_direct_gap_eV": 4.34, "density_g_per_cm3": 3.33, "volume_Å3_per_atom": 26.66, "magnetic_order": "none", "dimensions_of_bonding": 3, "is_polar": false, "nearest_neighbours_Å": {"Rb–F": 2.8, "Rb–H": 3.05, "Rb–Cl": 3.15}, "neighbours": {"Rb1": "3 F (1 at 2.80 and 2 at 2.84 Å) and 3 Cl at 3.18 Å [RbF₃Cl₃ octahedron, angles 82 to 97°]", "Rb2": "3 F (2 at 2.80 and 1 at 2.92 Å), 1 H at 3.07 Å and 2 Cl at 3.16 Å [RbF₃HCl₂ octahedron, uneven bonds, angles 83 to 97°]", "Rb3": "3 F (1 at 2.83 and 2 at 2.94 Å), 2 H at 3.05 Å and 1 Cl at 3.15 Å [RbF₃H₂Cl octahedron, uneven bonds, angles 86 to 94°]", "H": "6 Rb (4 at 3.05 and 2 at 3.07 Å)", "Cl": "6 Rb (1 at 3.15, 2 at 3.16 and 3 at 3.18 Å)", "F1": "6 Rb (2 at 2.80 and 4 at 2.94 Å)", "F2": "6 Rb at 2.80 to 2.92 Å"}, "shortest_distances_of_other_pairs_Å": {"Rb–Rb": 3.76}, "lowest_mixture_of_other_formulas": [{"formula": "RbF", "space_group": "Fm-3m", "share_of_atoms": 0.5, "formation_energy_eV_per_atom": -2.916, "structure_is_from": "the Materials Project"}, {"formula": "RbCl", "space_group": "Pm-3m", "share_of_atoms": 0.333, "formation_energy_eV_per_atom": -2.282, "structure_is_from": "the Materials Project"}, {"formula": "RbH", "space_group": "Fm-3m", "share_of_atoms": 0.167, "formation_energy_eV_per_atom": -0.279, "structure_is_from": "the Materials Project"}], "energy_above_that_mixture_meV_per_atom": 33}, "notes_on_the_results": {"notes": ["The RbCl in the mixture lies 5 meV per atom below its usual form, which is in space group Fm-3m (COD 9009736).", "No moments survive from a start with parallel spins.", "The band gap is indirect, from the zone-boundary point k = (0.5, 0.5, −0.5) to Γ. The least direct gap lies at the zone-boundary point k = (0, 0, 0.5). Here k is in the reciprocal axes of the conventional cell."], "on_the_method": {"known_error": "On compounds with a large volume per atom in our tests, it missed measured formation enthalpies by 0.06 eV per atom and volumes by 1.7% on average. Its competing phases and elements may have used any of our builds. Put on one zero, their energies agreed within 0.13 meV per atom in nine of ten, but about one magnetic run in fifty ended in another state."}}, "run_times": {"relaxation_and_ground_state": ["The learned potential PET-MAD, first guess at the structure, which DFT may not use (12 atoms): 11 s on 4 vCPUs (AMD EPYC).", "r²SCAN+rVV10 single point (12 atoms, 36 k-points, spin-polarised): 14 s on 4 vCPUs (Intel Xeon).", "r²SCAN+rVV10 relaxation, 2 runs (12 atoms): 5 s (36 k-points, 5 steps) and 13 s (135 k-points, 2 steps) on 16 vCPUs (Intel Xeon).", "r²SCAN+rVV10 single point with band energies, 2 runs (12 atoms, 36 k-points): 4 s (bands at 45 k-points) and 8 s (bands at 86 k-points) on 16 vCPUs.", "Together these used 9.7 vCPU-minutes."]}}